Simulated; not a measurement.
{"material": "amorphous Hf₅₂Al₃₂Zr₁₆ oxide", "nominal_atomic_percent": {"Al": 11.27, "Hf": 18.31, "O": 64.79, "Zr": 5.63}, "how_its_cells_were_made": "The learned potential PET-MAD-S 1.6 cooled 6 melts of about 100 atoms (starting temperature 4000 to 4500 K) at 88 to 98 K/ps, with its pressure corrected to DFT's, to 45% of their starting temperature, and then to 300 K in a few ps. VASP, in r²SCAN+rVV10 without spin, then relaxed each glass's atoms and volume at 0 K. Springs kept the hot anions from pairing. So fast a quench leaves more disorder than a real glass has, and the composition may really crystallise or unmix.", "cell": "Number 6 of 6. One cell's values scatter about the glass's.", "atoms_in_the_cell": {"Al": 12, "Hf": 18, "O": 66, "Zr": 6}, "structure": {"method": "A learned potential's quench, last relaxed in r²SCAN+rVV10 by our DFT code.", "cubic_cell_side_angstrom": 10.681, "positions_angstrom": {"Al": [[9.18, 5.35, 0.07], [1.78, 8.87, 5.44], [6.64, 3.86, 2.1], [10.31, 4.0, 7.88], [10.05, 7.37, 4.63], [7.34, 8.08, 0.45], [9.3, 3.3, 1.88], [4.71, 1.34, 1.76], [9.56, 10.47, 8.39], [8.22, 5.49, 5.9], [8.6, 8.58, 2.83], [2.96, 6.56, 3.27]], "Hf": [[9.98, 7.21, 7.95], [10.34, 0.8, 5.84], [7.4, 9.06, 6.17], [2.46, 2.35, 7.79], [1.47, 5.09, 0.89], [0.4, 8.27, 0.96], [5.95, 6.84, 3.71], [1.56, 0.06, 3.22], [7.28, 2.38, 7.31], [4.54, 8.02, 7.25], [5.81, 2.61, 10.06], [7.48, 1.08, 4.11], [7.13, 5.42, 8.75], [4.39, 0.71, 4.88], [10.37, 3.75, 4.89], [5.66, 10.1, 9.53], [4.1, 5.02, 8.67], [0.62, 2.04, 10.57]], "O": [[1.0, 1.73, 4.16], [9.6, 5.66, 4.82], [2.23, 9.0, 0.14], [5.74, 4.96, 3.06], [9.4, 5.26, 8.94], [0.43, 5.43, 7.18], [7.87, 6.63, 10.24], [0.45, 10.49, 7.49], [0.53, 10.15, 1.72], [5.56, 8.33, 0.19], [3.86, 3.02, 9.12], [9.03, 8.71, 0.99], [6.38, 2.45, 5.43], [7.79, 2.72, 2.84], [9.17, 2.13, 4.82], [10.54, 6.33, 0.58], [5.62, 0.82, 3.15], [0.53, 9.93, 4.78], [5.3, 2.95, 1.36], [2.67, 4.97, 2.53], [5.48, 6.57, 8.3], [5.85, 4.2, 7.33], [0.85, 3.27, 8.97], [2.97, 5.83, 10.32], [2.67, 8.97, 6.92], [4.34, 7.39, 2.51], [1.94, 7.31, 4.54], [3.05, 9.89, 4.4], [3.4, 1.14, 6.59], [1.94, 3.04, 1.07], [0.2, 7.75, 6.18], [8.86, 8.99, 7.74], [10.32, 3.91, 0.36], [0.45, 2.67, 6.63], [3.93, 8.99, 9.06], [0.34, 8.29, 9.29], [8.08, 4.53, 1.23], [8.09, 6.67, 7.18], [8.3, 7.96, 4.61], [8.8, 3.98, 6.69], [10.09, 0.36, 9.95], [5.65, 7.95, 5.49], [4.78, 0.72, 0.14], [10.27, 7.91, 3.0], [3.09, 6.55, 7.64], [3.95, 2.76, 4.37], [5.65, 4.72, 10.02], [6.1, 9.21, 7.74], [8.62, 10.48, 5.39], [8.18, 10.34, 2.78], [6.14, 10.58, 5.43], [9.97, 1.72, 1.44], [1.95, 7.11, 1.76], [6.06, 1.24, 8.46], [3.09, 1.19, 2.52], [7.48, 9.7, 10.17], [3.97, 5.86, 4.78], [7.53, 3.4, 9.03], [8.88, 1.19, 7.54], [3.23, 4.14, 6.89], [6.7, 5.48, 5.16], [7.16, 7.65, 2.27], [7.35, 1.58, 0.3], [1.61, 4.31, 4.82], [2.05, 0.94, 9.34], [10.62, 3.92, 2.92]], "Zr": [[3.69, 7.67, 0.47], [2.3, 3.11, 3.2], [8.65, 0.26, 0.81], [2.1, 5.8, 6.08], [1.94, 9.66, 8.81], [5.1, 4.18, 5.37]]}}, "density": {"method": "The volume that VASP's r²SCAN+rVV10 gave after the learned potential's quench.", "known_error": "It was 4% from the measured density (root mean square) in 45 oxide glasses and dense films.", "g_per_cm3": 7.01}, "thermal_conductivity": {"method": "Calculated by the harmonic theory of Allen and Feldman, in r²SCAN+rVV10 without spin, by our plane-wave PAW DFT code. That relaxed the cell's atoms again at its volume, to 0.003 eV/Å, and found its force constants by perturbation theory, at 500 eV and Γ. They were interpolated to 4×4×4 wavevectors, with the long-ranged forces of the Born charges. A mode's diffusivity sums its couplings to the others by the heat flux, and we gave that sum's delta function a Gaussian's standard deviation of 1.2 meV, which is four spacings of the lower half of the modes. The modes have Bose–Einstein statistics, and the structure is frozen at every temperature. Anharmonicity, the long free paths of sound waves, any electrons' heat and a film's interfaces are left out.", "known_error": "It usually reads low, and it failed its check on films. For about 55 bulk oxide glasses at room temperature, it gave a median 0.8 of the measured value, and 0.65 to 1.1 for eight in ten. About a quarter of those were measured as diffusivities, which we multiplied by our own heat capacities. For 19 oxide and nitride films the median was 0.8 too, but that range was 0.5 to 1.6, and it predicted the changes between one laboratory's films no better than assuming none. In–Zn and In–Ga–Zn oxides read 0.45 to 0.75, and no oxide of Hf or Zr could be checked. Other temperatures are nearly unchecked, and the cold values can be much lower still, as Si₃N₄'s was at 100 K.", "at_300_k_w_per_m_k": 0.861, "along_x_y_and_z_at_300_k_w_per_m_k": [0.868, 0.856, 0.857], "by_temperature_w_per_m_k": {"100 K": 0.386, "150 K": 0.554, "200 K": 0.687, "250 K": 0.787, "300 K": 0.861, "400 K": 0.955, "500 K": 1.01, "600 K": 1.04}}, "dielectric_response": {"method": "Perturbation theory in r²SCAN+rVV10 by our DFT code, on a shifted 2×2×2 mesh, with the ions' part from the harmonic modes at Γ. One soft mode can dominate that part in a cell.", "known_error": "These weren't themselves checked against measurements. In 356 oxide cells both constants were a median 2% above those of a method in VASP, whose static constant erred by about 25% against measured oxides. That one was 1.6 to 1.8 times too high for five of nine films with much La or Zr, and only 0.4 to 0.6 of the four highest measured constants, those of Nb₂O₅, SrTa₂O₆, LaLuO₃ and a bismuth borate.", "electronic_dielectric_constant": 3.96, "static_dielectric_constant": 16.2, "mean_born_charges_e": {"Al": 2.99, "Hf": 4.84, "O": -2.31, "Zr": 4.96}}, "run_times": ["r²SCAN+rVV10 relaxation, perturbation theory with a field and Allen–Feldman sums in our DFT code (102 atoms): 695 s on 16 vCPUs (AMD EPYC)."]}